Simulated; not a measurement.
{"formula": "BaHgMnBr4", "space_group": "P2_1/m", "property": "one free layer's structure and bands, and the energy to peel it off the crystal", "method": {"name": "r²SCAN+U+rVV10 (U = 1.7 eV on Mn), with HSE06 for the gap that is marked so", "program": "dft", "known_error": "Layers with moments or a Hubbard U are all but untested against measurement, and in our tests of r²SCAN+rVV10 on others its exfoliation energies lay within the wide scatter of measurements for three crystals and 35% under the one measurement for a fourth, the gaps of 11 monolayers were on average a fifth narrower than tunnelling spectra give on a substrate (which itself narrows them), and the ionisation energies of three dichalcogenides were within 0.15 eV of the usual values on a substrate, so that with the narrow gaps their affinities came out 0.4 to 0.6 eV too large, while wide-gap BN's ionisation energy was 1.5 eV too small. Those tests were all without HSE06."}, "notes": ["Energies are for each Å² that the layer has in the crystal.", "The gap is called direct or indirect in the zone of the layer's magnetic cell.", "Here k is in the reciprocal vectors of the layer's cell.", "The layer's gap and levels depend on the Hubbard U, and on the program: in our tests on three such layers, two programs' gaps differed by 0.03 to 0.5 eV.", "The layer's other figures leave out spin–orbit coupling.", "The free layer keeps the order of spins that it has within the crystal, and no other was tried.", "The layer was relaxed with about 14 Å of vacuum between its images, keeping its symmetry, and wasn't tested for distortions or unstable vibrations.", "The space group and the ground state are the bulk crystal's, as are the sizes of the errors in the later notes, though their warnings about the method hold for the layer too.", "The remaining notes are on the crystal's structure and ground state.", "In our tests on five chlorides and bromides, the gap in r²SCAN with a U was up to 1.5 eV too narrow.", "r²SCAN+U+rVV10 can choose the wrong magnetic order, or give one to a crystal that really has none."], "caution": "Some of these results are doubtful; see the notes after them.", "values": {"exfoliation_energy_meV_per_Å2": null, "layer_band_gap_eV": null, "layer_spacing_in_the_crystal_Å": 8.78, "shortest_contact_between_layers_Å": 3.54}, "structure": {"free_layer": {"layer_group_in_its_standard_setting": "p-1", "cell": {"a": 7.72, "b": 15.184, "gamma": 99.62}, "columns": ["element", "x", "y", "height_Å", "moment_within_its_sphere_μB"], "atoms": [["Ba", 0.2898, 0.1024, -0.583, 0.0], ["Ba", 0.2898, 0.6024, -0.583, 0.0], ["Ba", 0.7102, 0.3976, 0.583, 0.0], ["Ba", 0.7102, 0.8976, 0.583, 0.0], ["Hg", 0.6594, 0.1402, -5.002, -0.01], ["Hg", 0.6594, 0.6402, -5.002, 0.01], ["Hg", 0.3406, 0.3598, 5.002, 0.01], ["Hg", 0.3406, 0.8598, 5.002, -0.01], ["Mn", 0.7991, 0.1304, -2.0, -4.4], ["Mn", 0.7991, 0.6304, -2.0, 4.4], ["Mn", 0.2009, 0.3696, 2.0, 4.4], ["Mn", 0.2009, 0.8696, 2.0, -4.4], ["Br", 0.0804, 0.1396, -3.21, -0.02], ["Br", 0.0804, 0.6396, -3.21, 0.02], ["Br", 0.5642, 0.4911, -2.071, 0.03], ["Br", 0.5642, 0.9911, -2.071, -0.03], ["Br", 0.61, 0.251, -1.803, -0.02], ["Br", 0.61, 0.751, -1.803, 0.02], ["Br", 0.1049, 0.3862, -0.482, 0.03], ["Br", 0.1049, 0.8862, -0.482, -0.03], ["Br", 0.8951, 0.1138, 0.482, -0.03], ["Br", 0.8951, 0.6138, 0.482, 0.03], ["Br", 0.39, 0.249, 1.803, 0.02], ["Br", 0.39, 0.749, 1.803, -0.02], ["Br", 0.4358, 0.0089, 2.071, -0.03], ["Br", 0.4358, 0.5089, 2.071, 0.03], ["Br", 0.9196, 0.3604, 3.21, 0.02], ["Br", 0.9196, 0.8604, 3.21, -0.02]], "relaxed_in": "r²SCAN+U+rVV10 (U = 1.7 eV on Mn)"}, "bulk_crystal": {"cell": {"a": 7.348, "b": 7.393, "c": 9.195, "beta": 107.22}, "sites": [["Ba", "2e", 0.2032, 0.25, 0.461], ["Hg", "2e", 0.63, 0.25, 0.9108], ["Mn", "2e", 0.6302, 0.25, 0.2365], ["Br", "2e", 0.2793, 0.25, 0.136], ["Br", "2e", 0.6611, 0.25, 0.5343], ["Br", "4f", 0.139, 0.01, 0.7403]], "relaxed_in": "r²SCAN+U+rVV10 (U = 1.7 eV on Mn)", "starting_structure": "a calculated one from the Alexandria database"}}, "ground_state": {"method": "r²SCAN+U+rVV10", "program": "dft", "energy_above_hull_meV_per_atom": 129, "magnetic_order": "antiferromagnetic"}, "notes_on_the_results": {"notes": ["As the free layer relaxes it breaks or forms bonds (Ba–Br goes from 3.83 to 4.76 Å), so it's no longer the crystal's layer. The state of the free layer is in doubt, since its cell was still changing at our limit on its steps. So the relaxed layer's figures are unreliable, and none is given as a value. Its structure is given as its runs left it.", "The layer changes its shape when it's freed, with atoms moving by up to 0.6 Å.", "The crystal's layers may have a better stacking, from which peeling would take more, but the search for it didn't settle.", "The layer's gap comes out indirect, with its valence top at k = (0.5, 0) and its conduction bottom at k = (0.5, −0.5), but by under 0.1 eV, too little for the method to settle.", "In HSE06, by the DFT code, at the same positions and without spin–orbit coupling, the layer's gap is 4.59 eV. The crystal's gap in HSE06 is 3.81 eV.", "In the DFT code's r²SCAN+U+rVV10, the layer's gap is 4.10 eV with spin–orbit coupling and 4.11 eV without. The run with the coupling was started with the spins along the layer's normal.", "The cell given is the layer's magnetic one, with 2 times the area of its chemical cell.", "The shortest contact between the crystal's layers is Hg–Br, which may be partly a chemical bond, unlike those in the van der Waals crystals of our tests.", "The remaining notes are on the crystal's structure and ground state.", "The crystal's relaxation moved far from the starting structure."]}, "run_times": {"this_property": ["r²SCAN+U+rVV10 single point, 8 runs (28 atoms, spin-polarised): from 20 s (24 k-points) to 63 s (6 k-points, cell with vacuum) on 16 vCPUs (Intel Xeon), summing to 4.4 min.", "r²SCAN+U+rVV10 relaxation in a fixed cell, 12 runs (28 atoms, 6 k-points, spin-polarised, cell with vacuum): from 28 s (4 steps) to 2.6 min (5 steps) on 16 vCPUs, summing to 13 min.", "r²SCAN+U+rVV10 single point with band energies, 5 runs (28 atoms, spin-polarised, cell with vacuum): from 39 s (4 k-points, bands at 11 k-points) to 6.3 min (6 k-points, bands at 44 k-points) on 16 vCPUs, summing to 18 min.", "HSE06 single point with band energies, 2 runs (28 atoms, spin-polarised): 34 s (9 k-points, bands at 3 k-points) and 99 s (4 k-points, bands at 2 k-points, cell with vacuum) on 32 vCPUs (AMD EPYC).", "PBEsol+U single point, 2 runs (28 atoms, spin-polarised): 12 s (3 k-points) and 34 s (2 k-points, cell with vacuum) on 4 vCPUs (Intel Xeon).", "HSE06 single point, 2 runs (28 atoms, spin-polarised): 44 s (9 k-points) and 7.4 min (4 k-points, cell with vacuum) on 32 vCPUs (Intel Xeon).", "r²SCAN+U+rVV10+SOC single point with band energies (28 atoms, 4 k-points, bands at 11 k-points, cell with vacuum): 91 s on 16 vCPUs (AMD EPYC).", "Together these used 15 vCPU-hours."]}}